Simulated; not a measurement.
{"formula": "BaCrO4", "space_group": "Pnma", "property": "the elastic constants, and the bulk, shear and Young's moduli, in a hybrid", "method": {"name": "small strains in a hybrid, starting from the crystal as relaxed in r²SCANh", "program": "dft", "run_in": "r²SCANh", "as_run": ["The DFT code strained the relaxed crystal in r²SCANh. Its stresses are corrected for a coarse k-mesh by runs of r²SCAN."], "in_general": "The crystal is strained slightly along each independent direction, in the hybrid that relaxed it and its own magnetic order. Each cell's atoms are relaxed on a coarse k-mesh, and r²SCAN's change of stress on a fine one corrects for that, except in a magnetic or correlated insulator, or where a strain nearly closes r²SCAN's gap. The moduli are Hill's means at 0 K. The DFT code relaxes the crystal and each strained cell's atoms, and gives the stresses. Our own scripts combine them and fit the constants."}, "notes": ["The DFT code strained the relaxed crystal in r²SCANh. Its stresses are corrected for a coarse k-mesh by runs of r²SCAN."], "caution": "Some of these results are doubtful; see the notes after them.", "structure": {"cell": {"a": 9.081, "b": 5.528, "c": 7.323}, "sites": [["Ba", "4c", 0.1835, 0.25, 0.1556], ["Cr", "4c", 0.0582, 0.25, 0.6936], ["O", "4c", 0.1821, 0.25, 0.5339], ["O", "4c", 0.3916, 0.25, 0.8858], ["O", "8d", 0.0816, 0.0102, 0.8215]], "relaxed_in": "r²SCANh", "starting_structure": "a calculated one from the Materials Project"}, "values": {"bulk_modulus_in_GPa": 55, "shear_modulus_in_GPa": 14, "Young's_modulus_in_GPa": 39}, "notes_on_the_results": {"notes": ["Elastic constants in GPa (atoms relaxed under strains of about 1%, x along a and y in the plane of a and b): C₁₁ = 93.3, C₁₂ = 48.5, C₁₃ = 39.7, C₂₂ = 74.9, C₂₃ = 26.7, C₃₃ = 108, C₄₄ = 1.9, C₅₅ = 29.7, C₆₆ = 18.7.", "A polycrystal, by Hill's mean: bulk modulus 55.5 GPa, shear modulus 14.0 GPa, Young's modulus 38.9 GPa, Poisson's ratio 0.38. The crystal is so anisotropic that the mean is only a rough guide, since Reuss's and Voigt's bounds put the shear modulus between 7.3 and 20.8 GPa.", "Held at the hybrid's lattice and not its own, and with its atoms relaxed, r²SCAN gives a bulk modulus of 56.2 GPa and a shear modulus of 14.0 GPa."]}, "run_times": {"this_calculation": ["r²SCAN relaxation in a fixed cell for the elastic constants, 7 runs (24 atoms, 48 k-points): from 37 s (7 steps) to 3.1 min (9 steps) on 16 vCPUs, summing to 9.4 min.", "r²SCANh relaxation in a fixed cell for the elastic constants, 6 runs (24 atoms, 12 k-points): from 2.7 min (4 steps) to 7.0 min (3 steps) on 16 vCPUs, summing to 26 min.", "r²SCAN single point for the elastic constants, 12 runs (24 atoms): from 8 s (12 k-points) to 33 s (48 k-points) on 4 vCPUs, summing to 3.1 min.", "Together these used 9.8 vCPU-hours."]}}